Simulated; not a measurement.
{"material": "P4/mmm TiAlN₂(001) [rock salt (100)] on P2₁/c MoO₂(010)", "family": "joints between two conductors", "design": {"substrate": "MoO2", "film": "TiAlN2", "fit": 1}, "method": "One abrupt interface between two stoichiometric slabs in vacuum, at 0 K, with the film strained to the substrate. Indices are on the axes of each space group's standard setting. Each crystal was relaxed beforehand in r²SCAN+rVV10 in VASP. The learned potential PET-MAD ranked its faces and endings, and with D3 chose the arrangement, and but for magnetic metals and some other magnets set the film's thinning and inner displacements and each slab's far face, which DFT holds as they are. r²SCAN+rVV10 in our DFT code (PAW, 480 eV, dipole correction) relaxed up to 6 Å on each side of the interface, and the same atoms of each slab alone, for up to three pairs of endings. The values are those of the pair with the highest work of separation less the cost of its two cuts, which is the potential's less what the bare slabs gain in DFT.", "check_against_measurements": {"summary": "The works were compared with published values for 30 pairs. The 6 pairs of solid elements, whose values rest on estimated surface energies, were 0.27 J/m² off (root mean square), but the 24 of a metal on a carbide, nitride or boride, mostly measured as liquid drops and then raised by 28% (the median by which the solid metals' calculated surface energies exceed their liquids' measured surface tensions), were 1.3 J/m² too high on average, and their differences hardly beat predicting none (1.15 against 1.26 J/m²). The work functions of 41 faces, nearly all of elements, were 0.31 eV off, and 0.11 eV too low on average. Works between other compounds, and the distance, are unchecked. About a fifth of the library was added after this comparison: most of its magnets, ordered alloys and semimetals, every crystal of over 24 atoms, and those with Pr, Nd or a noble gas.", "properties": {"work of separation": {"bar": "missed, with an error in a change of 1.18 J/m², against a bar of 0.45 and 1.44 for predicting no change", "least_change_taken_as_resolved": "1.45 J/m²"}, "contact potential": {"bar": "missed, with an error in a change of 0.41 eV, against a bar of 0.30 and 0.82 for predicting no change", "least_change_taken_as_resolved": "0.45 eV"}}}, "warnings": ["MoO₂ is taken to have no magnetic order, and so has no spin here, whether or not r²SCAN would give it a moment.", "Under this face, TiAlN₂'s ordered cell has planes with unlike shares of Al and Ti, where a random alloy's are alike. So its bare levels and the values belong to this ordering and ending, and needn't be the alloy's.", "TiAlN₂ is a small ordered cell, which stands for a crystal whose mixed atoms are usually disordered.", "Nothing tests how far the two crystals would react in time, or whether this interface could be grown. Other faces, endings or oxygen contents can give very different values."], "substrate": {"formula": "MoO2", "space_group": "P2_1/c", "lattice_lengths_A": [5.534, 4.865, 5.636], "face": "(010)", "cells_in_the_ending": 1, "outer_planes_before_relaxing": "O₂, Mo₂ at 1.1 Å, O₂ at 2.1 Å, O₂ at 2.5 Å", "on_the_relaxed_bare_face": "each element's outermost atom lies at a depth of 0.0 Å for O and 1.3 Å for Mo", "bare_work_function_eV": 6.11}, "film": {"formula": "TiAlN2", "space_group": "P4/mmm", "lattice_lengths_A": [2.923, 2.923, 4.207], "face": "(001)", "cells_in_the_ending": 1, "outer_planes_before_relaxing": "TiN, AlN at 2.1 Å", "on_the_relaxed_bare_face": "each element's outermost atom lies at a depth of 0.0 Å for N, 0.1 Å for Ti and 2.1 Å for Al", "note": "The lattice lengths are the unstrained crystal's, and the bare levels the strained film's.", "bare_work_function_eV": 1.59}, "fit": "10 cells of TiAlN₂(001) on 3 of MoO₂(010), with [010] along [001], in 80.9 Å² and 210 atoms; the film is strained by −1.8% and −3.7% in the plane and +2.5% along its normal", "values": {"work_of_separation_J_per_m2": 2.59, "shortest_distance_across_A": 1.84, "contact_potential_eV": -4.53}, "standard_errors": {}, "definitions": {"work_of_separation_J_per_m2": "The energy to part the interface into two relaxed slabs, with the film still strained.", "shortest_distance_across_A": "The shortest distance between an atom of the substrate and one of the film.", "contact_potential_eV": "The film's work function less the substrate's, on the bare faces that join."}, "search": ["the learned potential PET-MAD, with D3's dispersion, relaxed 32 placings of 2 pairs of endings, and has a work of separation of 1.92 J/m² for this one", "MoO₂ ends, before relaxing and in one cell of its face, in O₂, Mo₂ at 1.1 Å, O₂ at 2.1 Å, O₂ at 2.5 Å", "TiAlN₂ ends, before relaxing and in one cell of its face, in TiN, AlN at 2.1 Å", "TiAlN₂'s indices are on its ordered cell's axes, and its (001) is the (100) face of its parent rock salt"], "other_endings": ["in the same DFT with TiAlN₂ ending in AlN, TiN at 2.1 Å, which ranks 0.50 J/m² behind: contact potential −3.76 eV and work of separation 2.10 J/m², with a bare work function of 2.35 eV for TiAlN₂ and Al–O nearest across (its joined cell's furthest atom, of O, moved 1.29 Å; less sure, for a rearranged joined cell)"], "bonding": "shortest distance across 1.84 Å (Ti–O, the film's atom first); contacts within 1.17 times their covalent radii and 0.7 Å of both atoms' shortest: Ti–O 9.9 per nm² at 1.84–2.30 Å, Ti–Mo 3.7 per nm² at 2.70–3.05 Å", "structure": {"cell_A": [[2.835, 4.871, 0.0], [-13.766, 4.871, 0.0], [0.0, 0.0, 38.4]], "symbols": "O O Mo Mo O O O O Mo Mo O O O O Mo Mo O O O O Mo Mo O O O O Mo Mo O O O O Mo Mo O O O O Mo Mo O O O O Mo Mo O O O O Mo Mo O O O O Mo Mo O O O O Mo Mo O O O O Mo Mo O O O O Mo Mo O O O O Mo Mo O O O O Mo Mo O O Al N Ti N Al N Ti N Al N Ti N Al N Ti N Al N Ti N Al N Ti N Al N Ti N Al N Ti N Al N Ti N Al N Ti N Al N Ti N Al N Ti N Al N Ti N Al N Ti N Al N Ti N Al N Ti N Al N Ti N Al N Ti N Al N Ti N Al N Ti N Al N Ti N Al N Ti N Al N Ti N Al N Ti N Al N Ti N Al N Ti N Al N Ti N Al N Ti N Al N Ti N Al N Ti N", "substrate_atoms": 90, "positions_from_the_learned_potential_A": [[-8.07, 4.88, 6.65], [-9.09, 7.57, 6.94], [-3.33, 5.97, 8.0], [-10.2, 8.64, 8.09], [-5.0, 6.81, 8.86], [-9.24, 4.24, 8.93], [-7.78, 6.7, 9.32], [-11.87, 4.43, 9.39], [-6.17, 6.25, 10.41], [-7.48, 8.35, 10.47], [-4.6, 5.31, 11.35], [-5.85, 7.91, 11.47], [-7.28, 5.46, 11.77], [-8.72, 7.75, 11.86], [-3.37, 5.91, 12.82], [-10.26, 8.7, 12.89], [-4.9, 6.88, 13.82], [-9.19, 4.28, 13.94], [-7.78, 6.71, 14.21], [-11.87, 4.43, 14.34], [-6.14, 6.28, 15.2], [-7.48, 8.35, 15.32], [-4.61, 5.33, 16.2], [-5.86, 7.87, 16.41], [-7.25, 5.47, 16.69], [-8.7, 7.74, 16.8], [-3.43, 5.93, 17.53], [-10.31, 8.67, 17.71], [-3.83, 7.22, 18.96], [-9.14, 4.18, 18.87], [-13.6, 4.88, 6.65], [-0.85, 2.7, 6.94], [-8.86, 5.97, 8.0], [-1.97, 3.77, 8.09], [-10.53, 6.81, 8.86], [1.83, 4.24, 8.93], [0.45, 1.83, 9.32], [-0.8, 4.43, 9.39], [-11.71, 6.25, 10.41], [0.75, 3.48, 10.47], [-10.13, 5.31, 11.35], [-11.38, 7.91, 11.47], [-12.81, 5.46, 11.77], [-0.49, 2.87, 11.86], [-8.9, 5.91, 12.82], [-2.03, 3.83, 12.89], [-10.44, 6.86, 13.84], [1.86, 4.27, 13.93], [0.45, 1.82, 14.24], [-0.81, 4.42, 14.35], [-11.68, 6.26, 15.24], [0.75, 3.48, 15.33], [-10.15, 5.27, 16.33], [-11.42, 7.87, 16.42], [-12.82, 5.48, 16.73], [-0.49, 2.93, 16.89], [-8.91, 5.88, 17.64], [-2.16, 3.82, 17.73], [-9.82, 7.08, 18.96], [1.83, 4.3, 18.9], [-2.54, 4.88, 6.65], [-6.39, 2.7, 6.94], [-0.63, 1.09, 8.0], [-7.5, 3.77, 8.09], [-2.3, 1.94, 8.86], [-3.71, 4.24, 8.93], [-5.08, 1.83, 9.32], [-6.33, 4.43, 9.39], [-3.47, 1.38, 10.41], [-4.78, 3.48, 10.47], [0.94, 5.31, 11.35], [-3.15, 3.04, 11.47], [-1.74, 5.46, 11.77], [-6.03, 2.87, 11.86], [-0.67, 1.04, 12.82], [-7.56, 3.83, 12.89], [-2.21, 1.99, 13.83], [-3.66, 4.28, 13.91], [-5.06, 1.81, 14.2], [-6.32, 4.45, 14.29], [-3.43, 1.38, 15.22], [-4.77, 3.47, 15.25], [0.91, 5.29, 16.31], [-3.23, 3.0, 16.41], [-1.73, 5.51, 16.76], [-6.01, 2.91, 16.65], [-0.73, 1.04, 17.64], [-7.51, 3.79, 17.67], [-1.91, 2.18, 18.88], [-4.08, 4.44, 18.76], [-5.29, 6.42, 31.67], [-8.65, 3.5, 31.75], [-8.65, 3.49, 29.54], [-5.29, 6.42, 29.54], [-5.29, 6.42, 27.41], [-8.65, 3.5, 27.41], [-8.64, 3.49, 25.27], [-5.28, 6.42, 25.33], [-5.26, 6.42, 23.05], [-8.63, 3.49, 23.21], [-8.68, 3.55, 20.59], [-5.31, 6.42, 21.08], [-6.71, 3.99, 31.67], [-7.24, 5.93, 31.75], [-7.23, 5.93, 29.54], [-6.7, 3.98, 29.54], [-6.71, 3.98, 27.41], [-7.23, 5.93, 27.41], [-7.22, 5.93, 25.28], [-6.7, 3.98, 25.33], [-6.69, 3.96, 23.05], [-7.21, 5.93, 23.17], [-7.23, 5.94, 21.11], [-6.7, 4.01, 21.07], [-7.76, 7.88, 31.67], [-11.12, 4.96, 31.75], [-11.12, 4.96, 29.54], [-7.76, 7.88, 29.54], [-7.76, 7.88, 27.41], [-11.12, 4.96, 27.41], [-11.12, 4.95, 25.28], [-7.75, 7.88, 25.31], [-7.72, 7.88, 23.12], [-11.13, 4.96, 23.18], [-11.11, 4.96, 21.14], [-7.74, 7.89, 21.13], [-9.18, 5.45, 31.67], [-9.7, 7.39, 31.75], [-9.7, 7.39, 29.54], [-9.17, 5.44, 29.54], [-9.18, 5.44, 27.41], [-9.7, 7.39, 27.41], [-9.7, 7.39, 25.28], [-9.17, 5.44, 25.3], [-9.15, 5.43, 23.15], [-9.69, 7.39, 23.2], [-9.71, 7.39, 20.89], [-9.17, 5.44, 21.21], [-10.23, 9.34, 31.67], [0.17, 1.55, 31.75], [0.18, 1.55, 29.54], [-10.23, 9.34, 29.54], [-10.23, 9.34, 27.41], [0.18, 1.55, 27.41], [0.17, 1.55, 25.28], [-10.23, 9.34, 25.31], [-10.25, 9.31, 23.13], [0.18, 1.55, 23.18], [0.17, 1.54, 21.16], [-10.23, 9.33, 21.12], [-11.65, 6.91, 31.67], [1.59, 3.98, 31.75], [1.6, 3.98, 29.54], [-11.64, 6.9, 29.54], [-11.65, 6.91, 27.41], [1.59, 3.98, 27.41], [1.59, 3.98, 25.28], [-11.65, 6.91, 25.31], [-11.63, 6.95, 23.13], [1.58, 3.98, 23.21], [1.6, 3.99, 20.75], [-11.65, 6.92, 21.14], [-1.77, 1.06, 31.67], [-2.3, 3.01, 31.75], [-2.29, 3.01, 29.54], [-1.77, 1.06, 29.54], [-1.77, 1.06, 27.41], [-2.29, 3.01, 27.41], [-2.31, 3.02, 25.27], [-1.78, 1.06, 25.3], [-1.79, 1.07, 23.13], [-2.3, 3.01, 23.2], [-2.26, 2.97, 20.63], [-1.77, 1.04, 21.2], [-0.35, 3.5, 31.67], [-0.88, 5.45, 31.75], [-0.87, 5.44, 29.54], [-0.35, 3.5, 29.54], [-0.35, 3.5, 27.41], [-0.88, 5.44, 27.41], [-0.89, 5.45, 25.28], [-0.36, 3.5, 25.31], [-0.37, 3.51, 23.1], [-0.91, 5.45, 23.15], [-0.88, 5.44, 21.07], [-0.35, 3.49, 21.11], [-4.24, 2.52, 31.67], [-4.77, 4.47, 31.75], [-4.76, 4.47, 29.54], [-4.24, 2.52, 29.54], [-4.24, 2.52, 27.41], [-4.76, 4.47, 27.41], [-4.76, 4.47, 25.27], [-4.24, 2.52, 25.33], [-4.24, 2.57, 23.02], [-4.77, 4.48, 23.2], [-4.71, 4.46, 20.55], [-4.22, 2.53, 21.02], [-2.82, 4.96, 31.67], [-3.35, 6.91, 31.75], [-3.34, 6.9, 29.54], [-2.82, 4.96, 29.54], [-2.82, 4.96, 27.41], [-3.34, 6.91, 27.41], [-3.34, 6.91, 25.27], [-2.82, 4.96, 25.33], [-2.86, 4.94, 23.05], [-3.33, 6.91, 23.14], [-3.38, 6.92, 20.86], [-2.83, 4.95, 21.11]], "relaxed_positions_A": [[-8.07, 4.88, 6.65], [-9.09, 7.57, 6.94], [-3.33, 5.97, 8.0], [-10.2, 8.64, 8.09], [-5.0, 6.81, 8.86], [-9.24, 4.24, 8.93], [-7.78, 6.7, 9.32], [-11.87, 4.43, 9.39], [-6.17, 6.25, 10.41], [-7.48, 8.35, 10.47], [-4.6, 5.31, 11.35], [-5.85, 7.91, 11.47], [-7.28, 5.46, 11.77], [-8.72, 7.75, 11.86], [-3.37, 5.91, 12.82], [-10.26, 8.7, 12.89], [-4.91, 6.87, 13.79], [-9.19, 4.28, 13.94], [-7.8, 6.75, 14.22], [-11.87, 4.42, 14.37], [-6.16, 6.3, 15.19], [-7.46, 8.38, 15.36], [-4.62, 5.29, 16.15], [-5.8, 7.84, 16.41], [-7.23, 5.5, 16.62], [-8.64, 7.81, 16.94], [-3.48, 5.88, 17.49], [-10.38, 8.73, 17.7], [-4.18, 7.04, 18.86], [-9.04, 4.18, 18.87], [-13.6, 4.88, 6.65], [-0.85, 2.7, 6.94], [-8.86, 5.97, 8.0], [-1.97, 3.77, 8.09], [-10.53, 6.81, 8.86], [1.83, 4.24, 8.93], [0.45, 1.83, 9.32], [-0.8, 4.43, 9.39], [-11.71, 6.25, 10.41], [0.75, 3.48, 10.47], [-10.13, 5.31, 11.35], [-11.38, 7.91, 11.47], [-12.81, 5.46, 11.77], [-0.49, 2.87, 11.86], [-8.9, 5.91, 12.82], [-2.03, 3.83, 12.89], [-10.45, 6.86, 13.82], [1.85, 4.26, 13.91], [0.45, 1.82, 14.26], [-0.83, 4.39, 14.36], [-11.65, 6.26, 15.26], [0.75, 3.47, 15.33], [-10.15, 5.31, 16.32], [-11.37, 7.93, 16.36], [-12.76, 5.53, 16.74], [-0.44, 2.96, 16.93], [-8.78, 5.95, 17.74], [-2.18, 3.88, 17.81], [-10.34, 6.96, 18.74], [1.64, 4.32, 18.77], [-2.54, 4.88, 6.65], [-6.39, 2.7, 6.94], [-0.63, 1.09, 8.0], [-7.5, 3.77, 8.09], [-2.3, 1.94, 8.86], [-3.71, 4.24, 8.93], [-5.08, 1.83, 9.32], [-6.33, 4.43, 9.39], [-3.47, 1.38, 10.41], [-4.78, 3.48, 10.47], [0.94, 5.31, 11.35], [-3.15, 3.04, 11.47], [-1.74, 5.46, 11.77], [-6.03, 2.87, 11.86], [-0.67, 1.04, 12.82], [-7.56, 3.83, 12.89], [-2.23, 1.97, 13.8], [-3.69, 4.26, 13.87], [-5.08, 1.79, 14.21], [-6.33, 4.44, 14.29], [-3.44, 1.38, 15.23], [-4.76, 3.43, 15.25], [0.87, 5.31, 16.27], [-3.1, 3.03, 16.24], [-1.74, 5.53, 16.79], [-5.96, 2.87, 16.69], [-0.68, 1.1, 17.62], [-7.47, 3.91, 17.66], [-2.3, 2.01, 18.64], [-4.17, 4.13, 18.56], [-5.92, 5.97, 31.57], [-9.28, 3.05, 31.66], [-9.28, 3.04, 29.45], [-5.92, 5.97, 29.45], [-5.92, 5.97, 27.32], [-9.28, 3.04, 27.32], [-9.27, 3.03, 25.13], [-5.9, 5.97, 25.26], [-5.93, 5.94, 22.78], [-9.27, 3.02, 23.04], [-9.29, 3.09, 20.42], [-5.93, 5.95, 20.8], [-7.33, 3.53, 31.57], [-7.86, 5.48, 31.66], [-7.86, 5.48, 29.45], [-7.33, 3.53, 29.45], [-7.33, 3.53, 27.32], [-7.86, 5.48, 27.32], [-7.85, 5.48, 25.15], [-7.33, 3.53, 25.22], [-7.32, 3.55, 22.86], [-7.84, 5.48, 23.07], [-7.88, 5.42, 20.34], [-7.32, 3.56, 20.97], [-8.39, 7.43, 31.57], [-11.75, 4.51, 31.66], [-11.75, 4.5, 29.45], [-8.38, 7.43, 29.45], [-8.39, 7.43, 27.32], [-11.75, 4.51, 27.32], [-11.75, 4.5, 25.14], [-8.38, 7.43, 25.21], [-8.35, 7.36, 22.9], [-11.76, 4.5, 23.03], [-11.75, 4.51, 21.03], [-8.36, 7.43, 20.89], [-9.8, 5.0, 31.57], [-10.33, 6.94, 31.66], [-10.33, 6.94, 29.45], [-9.8, 4.99, 29.45], [-9.8, 4.99, 27.32], [-10.33, 6.94, 27.32], [-10.33, 6.94, 25.12], [-9.8, 4.99, 25.18], [-9.75, 4.99, 22.96], [-10.34, 6.94, 23.05], [-10.31, 6.92, 20.58], [-9.82, 5.01, 21.04], [-10.86, 8.89, 31.57], [-0.45, 1.1, 31.66], [-0.45, 1.09, 29.45], [-10.85, 8.89, 29.45], [-10.86, 8.89, 27.32], [-0.45, 1.1, 27.32], [-0.46, 1.1, 25.14], [-10.86, 8.89, 25.2], [-10.92, 8.89, 22.94], [-0.46, 1.09, 23.09], [-0.48, 1.01, 20.32], [-10.86, 8.87, 21.0], [-12.27, 6.46, 31.57], [0.96, 3.53, 31.66], [0.97, 3.53, 29.45], [-12.27, 6.45, 29.45], [-12.27, 6.45, 27.32], [0.97, 3.53, 27.32], [0.96, 3.53, 25.15], [-12.28, 6.46, 25.22], [-12.32, 6.51, 22.88], [0.94, 3.53, 23.06], [0.97, 3.54, 20.36], [-12.31, 6.44, 20.87], [-2.39, 0.61, 31.57], [-2.92, 2.56, 31.66], [-2.92, 2.56, 29.45], [-2.39, 0.61, 29.45], [-2.39, 0.61, 27.32], [-2.92, 2.56, 27.32], [-2.92, 2.56, 25.13], [-2.4, 0.61, 25.24], [-2.39, 0.61, 22.82], [-2.91, 2.55, 23.04], [-2.84, 2.6, 20.32], [-2.41, 0.59, 20.91], [-0.98, 3.05, 31.57], [-1.51, 4.99, 31.66], [-1.5, 4.99, 29.45], [-0.98, 3.04, 29.45], [-0.98, 3.04, 27.32], [-1.5, 4.99, 27.32], [-1.5, 5.0, 25.11], [-0.98, 3.05, 25.24], [-0.98, 3.02, 22.82], [-1.5, 5.0, 23.01], [-1.52, 4.98, 20.58], [-0.94, 3.0, 20.89], [-4.86, 2.07, 31.57], [-5.39, 4.02, 31.66], [-5.39, 4.02, 29.45], [-4.86, 2.07, 29.45], [-4.86, 2.07, 27.32], [-5.39, 4.02, 27.32], [-5.39, 4.02, 25.12], [-4.86, 2.07, 25.24], [-4.83, 2.11, 22.78], [-5.38, 4.03, 23.08], [-5.32, 4.05, 20.13], [-4.82, 2.12, 20.79], [-3.45, 4.51, 31.57], [-3.98, 6.46, 31.66], [-3.97, 6.45, 29.45], [-3.45, 4.5, 29.45], [-3.45, 4.51, 27.32], [-3.97, 6.45, 27.32], [-3.97, 6.46, 25.12], [-3.44, 4.51, 25.21], [-3.45, 4.5, 22.87], [-3.96, 6.47, 22.99], [-3.98, 6.51, 20.69], [-3.45, 4.54, 20.96]], "largest_force_eV_per_A": 0.045}, "run_times": ["structure search with the learned potential PET-MAD and D3 (210 atoms): 347 s on 16 vCPUs (AMD EPYC).", "r²SCAN+rVV10 relaxation of a slab in our DFT code, 6 runs (90 to 210 atoms): 137 to 2,455 s each on 16 vCPUs (Intel Xeon).", "r²SCAN+rVV10 single point of a slab in our DFT code, 5 runs (90 to 210 atoms): 50 to 476 s each on 16 vCPUs (AMD EPYC, Intel Xeon)."]}